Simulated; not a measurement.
{"formula": "TlAsBr4", "space_group": "C2/c", "property": "refractive index and optical absorption", "method": {"name": "r²SCAN+rVV10 by independent particles, moved to HSE06's gap, without excitons, local fields, phonons or spin–orbit coupling", "program": "dft", "known_error": "In our tests on 54 crystals with direct gaps over 1.2 eV, it missed the refractive index measured below the gap by 3% on average, while Abbe numbers were about a quarter too high, and absorption near the edge was often only half the measured."}, "notes": ["Local fields, which are strong in a molecule or a molecular ion, would lower the index most along its bonds, and can halve the birefringence. If p, d or f levels of Tl form a band edge, spin–orbit coupling mixes them, which can brighten a weak or forbidden transition, though not one that parity forbids, and can shrink the spread between polarisations.", "The onsets share the error of HSE06's gap. In our tests on 150 semiconductors to which it gave 1 to 4 eV, HSE06 missed the measured gap by 0.3 eV on average, and was up to about 1 eV too narrow in ionic ones.", "In our tests on five halides of Tl or Pb, HSE06's gap with the coupling was 0.4 to 1.0 eV narrower than the measured one.", "The remaining notes are on the crystal's structure and ground state.", "Without spin–orbit coupling, the gap in r²SCAN+rVV10 of a halide of Tl or Pb is typically about 10% too narrow.", "With spin–orbit coupling a gap in r²SCAN+rVV10 is usually too narrow, so it needn't be nearer the real one than the gap without."], "caution": "Some of these results are doubtful; see the notes after them.", "values": {"refractive_index_at_long_wavelengths": 2.35, "electronic_permittivity": 5.54, "refractive_index_at_589_nm": 2.56, "refractive_index_at_589_nm_by_polarisation": {"along b": 2.36, "at 13° from a": 2.42, "at 45° from c": 2.89}, "birefringence_at_long_wavelengths": 0.344, "birefringence_at_589_nm": 0.531, "abbe_number": 7.2, "onset_of_direct_absorption_at_1_per_μm_eV": 2.91, "onset_above_band_gap_eV": 0.14, "onset_of_direct_absorption_at_10_per_μm_eV": 3.16, "direct_absorption_at_589_nm_per_μm": 0, "efficiency_of_an_ideal_solar_cell_0.5_μm_thick_by_direct_absorption_percent": 5.3}, "structure": {"cell": {"a": 9.245, "b": 14.707, "c": 6.739, "beta": 121.92}, "sites": [["Tl", "4e", 0, 0.1077, 0.25], ["As", "4e", 0, 0.5856, 0.25], ["Br", "8f", 0.1491, 0.3001, 0.6695], ["Br", "8f", 0.235, 0.4409, 0.2005]], "relaxed_in": "r²SCAN+rVV10", "starting_structure": "a calculated one from the Alexandria database"}, "ground_state": {"method": "r²SCAN+rVV10", "program": "dft", "energy_above_hull_meV_per_atom": 34, "magnetic_order": "none"}, "notes_on_the_results": {"notes": ["Every transition is moved up by 0.45 eV, which makes the least direct gap 2.88 eV, as in HSE06. The band gap in HSE06 is 2.77 eV, and without phonons nothing is absorbed between the two.", "The transition across r²SCAN+rVV10's least direct gap, at Γ, is forbidden or nearly so: its Kane energy 2|p|²/m is under 0.01 eV. The first transition at that point whose mean Kane energy is 1 eV or more lies 0.21 eV higher.", "Some polarisation reaches 1 per μm at 2.88 eV, and at 3.27 eV all of them do, a spread of 0.38 eV. The first polarisation lies at 49° from c and the last at 13° from a, 85° apart.", "Up to 10 eV, the mean ε₂, smoothed by 0.1 eV, has peaks of 6.3 at 3.4 eV, 7.8 at 4.3 eV and 5.2 at 7.0 eV.", "Sunlight (AM1.5G) offers 3.3 mA/cm² above the band gap of 2.77 eV, of which a film 500 nm thick on a mirror, with no reflection at its front, absorbs 2.4 by direct transitions. With only the radiative loss of a perfect absorber with that gap, a film's efficiency would be 5.3%.", "Spin–orbit coupling, which is left out, narrows the least direct gap by 0.10 eV, and may move the onsets by as much.", "The remaining notes are on the crystal's structure and ground state.", "The crystal's strongest bonds, judged by their lengths, formed layers before its relaxation, and now form a three-dimensional network."]}, "run_times": {"this_property": ["HSE06 single point with band energies (12 atoms, 36 k-points, bands at 7 k-points): 33 s on 16 vCPUs (Intel Xeon).", "r²SCAN+rVV10 single point with independent-particle optics (12 atoms, 40 k-points, 124 bands, k·p interpolation between the k-points): 76 s on 4 vCPUs (Intel Xeon).", "r²SCAN+rVV10 single point with independent-particle optics (12 atoms, 40 k-points, 1 k-point for the optics, 24 empty bands): 46 s on 4 vCPUs (Intel Xeon).", "Together these used 17 vCPU-minutes."]}}